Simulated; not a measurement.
{"formula": "PdO2", "space_group": "R-3m", "property": "band gap", "method": {"name": "HSE06, without phonons or spin–orbit coupling, but for the values that name the coupling", "program": "dft", "known_error": "We have no test on such crystals, and in our tests on nine compounds of Pd, Pt or Ir without moments, none an oxide, fluoride or chloride, HSE06 missed the measured gap by 0.3 eV on average, either way."}, "notes": ["If this gap lies between the filled and the empty d levels of Pd, excitations within that shell can absorb light far below it.", "HSE06's band edges were sought on its k-mesh, at points where the ground state's bands lie at or near their edges, and where its own levels pointed to a narrower gap. So a place that symmetry doesn't fix is usually taken from those bands, and is only rough.", "Coordinates of k are in the reciprocal axes of the conventional cell."], "caution": "The crystal's structure or ground state is in some doubt; see the notes after the results.", "values": {"band_gap_eV": 2.73, "gap_type": "indirect", "valence_top_at": "near k = (0.07, 0.07, 1.5)", "conduction_bottom_at": "near k = (0, 0.31, 0.97)", "least_direct_gap_eV": 3.14, "least_direct_gap_at": "near k = (0, 0.24, 1.06)", "band_gap_with_spin_orbit_eV": 2.74}, "structure": {"cell": {"a": 3.036, "c": 14.631}, "sites": [["Pd", "3a", 0, 0, 0], ["O", "6c", 0, 0, 0.4002]], "relaxed_in": "r²SCAN+rVV10", "starting_structure": "a calculated one from the Alexandria database"}, "ground_state": {"method": "r²SCAN+rVV10", "program": "dft", "energy_above_hull_meV_per_atom": 68, "band_gap_eV": 1.35, "magnetic_order": "none"}, "notes_on_the_results": {"notes": ["The gap with spin–orbit coupling is HSE06's, plus the 0.01 eV that the coupling adds to the gap in r²SCAN on this structure.", "The remaining notes are on the crystal's structure and ground state.", "The crystal lies 68 meV per atom above another structure of this formula, one built by analogy with a form of PtO₂, in space group Pnnm."]}, "run_times": {"this_property": ["HSE06 single point with band energies (3 atoms, 392 k-points, bands at 4 k-points): 7 s on 16 vCPUs (AMD EPYC).", "r²SCAN single point, 2 runs (3 atoms): 5 s (256 k-points) and 7 s (864 k-points) on 4 vCPUs (Intel Xeon).", "r²SCAN single point with band energies, 3 runs (3 atoms, 256 k-points): from 5 s (bands at 11 k-points) to 7 s (bands at 156 k-points) on 4 vCPUs, summing to 18 s.", "r²SCAN+SOC single point with band energies (3 atoms, 256 k-points, with a search for the band edges over many further k-points): 9 s on 4 vCPUs (Intel Xeon).", "Together these used 4.5 vCPU-minutes.", "Of these, the runs added for a study of the band edges with spin–orbit coupling (methods run: r²SCAN, r²SCAN+SOC) used 2.6 vCPU-minutes.", "A calculation may also rest on runs that weren't added for it."]}}